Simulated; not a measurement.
{"material": "amorphous SiO₂/largely crystalline HfO₂ with an oxide layer of 50% Ce and 50% Gd, at 10.9×10¹⁴ cations/cm²", "family": "thinner and thicker dipole layers between amorphous silica and largely crystalline hafnia", "design": {"dopant": "Ce", "codopant": "Gd", "share": 50, "cations": 12}, "added_cations_1e14_per_cm2": {"Ce": 5.44, "Gd": 5.44}, "method": "Learned potentials made this structure. NEP89 quenched the two films, and PET-MAD relaxed them, and then, with every mass set to 25 u, melted the middle of the stack at 5000 K, held it at 3200 K for 4.5 ps, cooled it to 1400 K in 9 ps and then to 100 K, and relaxed it. r²SCAN in VASP at 420 eV (PAW, Γ point, dipole correction) then relaxed it for up to 12 steps, towards 0.12 eV/Å. Atoms tagged 0 stayed where the potentials put them, and those tagged 2 moved as one body. A threshold shift is the vacuum step of a blank, which is the same stack with a layer of HfO₂, less this stack's. The learned potential is poor for open 4f shells, so it melted Y in place of Gd, and only the DFT relaxation tells the two apart. There Gd is trivalent, with its 4f electrons held in the core, so their levels are left out of the gap. Our DFT code has no PAW file of Eu, Gd or Yb with 4f in the core, so VASP calculated these cells. The undoped ones are our DFT code's. The blank's layer has as many cations as this one. What HSE06 adds to the blank is taken from a blank with eight. No cell was tested for whether bonds still join the silica to the hafnia.", "check_against_measurements": "At this dose the method failed its check. With La, Al and Y, mean shifts from the blank were 0.37 V off, where predicting no shift gives 0.29, though the three came out in the measured order. From the stack with no layer, which wasn't the check's zero, they were 0.20 V off. The measured values were interpolated or scaled from other doses, and the other elements and quantities are unchecked at this one. No measured shift was compared for Ce. Measured with Gd alone, in other stacks: about −0.35 V from a cap of unknown dose, though +0.11 V without the gate's silicon overlayer (Caraveo-Frescas et al., Applied Physics Letters, 2012).", "limits": "There is no silicon channel, gate metal or fixed charge, and the layer was put at the interface by hand. The potentials have no explicit long-range electrostatics. PET-MAD's energies favour large dipoles more than r²SCAN's do, so it probably exaggerates differences between layers. The slab's free faces can set its gap. The melt's height is fixed by an assumed volume for each oxide, which the added thickness mostly repeats.", "note": "This is one small glass. Its step scatters from glass to glass by 0.6 to 1.2 V, depending on the layer, so only the mean of many is a prediction. A state's shares are of its weight inside VASP's PAW spheres, and another division would give other shares.", "zero_of_the_shifts": "The blank only adds HfO₂ to HfO₂, which should shift nothing, yet its vacuum step lies 0.41 ± 0.05 V from that of the stack with no layer, for an unknown cause. So the zero of these shifts is unsure by about that much, and those from the blank were mostly more negative than the measured ones.", "threshold_shift_of_all_cells_V": {"mean": -0.702, "standard_error": 0.07, "cells": 125, "mean_from_the_stack_with_no_layer": -0.285}, "r2SCAN": {"vacuum_step_hafnia_less_silica_eV": -1.661, "slab_gap_eV": 0.88, "highest_filled_state_shares": {"O": 0.9, "Si": 0.0, "Hf": 0.06, "Gd": 0.03, "Ce": 0.01}, "lowest_empty_state_shares": {"O": 0.02, "Si": 0.0, "Hf": 0.0, "Gd": 0.0, "Ce": 0.98}, "threshold_shift_V": 0.191, "largest_force_left_eV_per_angstrom": 0.207, "dopants": {"Ce": {"effective_coordination_number": 4.49, "oxygen_bond_angstrom": 2.204, "share_of_its_oxygens_on_Si": 0.27, "share_of_its_oxygens_on_Hf": 0.58}, "Gd": {"effective_coordination_number": 5.44, "oxygen_bond_angstrom": 2.293, "share_of_its_oxygens_on_Si": 0.44, "share_of_its_oxygens_on_Hf": 0.47}}, "Si_O_Si_bridges": 39, "oxygens_on_one_Si": 18, "O_O_bonds": 0}, "structure_from_the_learned_potentials": {"cell_angstrom": [10.5, 10.5, 31.0], "elements": "O O O O O Si Si O Si Si Si O Si Si O O O Si O Si Si O O Si Si Si O O O O O Si O O O O O O O O Si O O O Si O O O O O O O O Si O O O Si Si O Si Si Si O Si O Si O O O O O Hf O O O Hf O Hf O O O O O O O Hf O O O Hf Hf O O O O Hf O O O O O O Hf Hf O Hf O Hf O O Hf O O Hf Hf O O Hf O Hf O Hf O Hf O Hf O O Hf O Hf O O Hf O O O O O O O Hf Hf Gd Ce Ce O Gd Ce O Ce O O O O O O O Gd Gd O O O Ce Gd O Ce O O O Gd O O O O O", "tags": "101011000000111100101101001100010011001110100001010111001011010010110110211222221212112212212221212111111112222111222112211211122212121221211211111111111111111111111111111111111", "positions_angstrom": [[9.918, 5.047, 13.042], [6.463, 9.793, 5.295], [6.587, 1.77, 12.359], [7.145, 3.904, 5.676], [7.412, 4.352, 12.393], [9.447, 0.776, 9.088], [5.062, 9.721, 6.133], [4.737, 3.018, 6.219], [2.286, 0.317, 6.213], [1.471, 7.931, 7.482], [6.609, 5.971, 8.568], [3.157, 4.156, 7.949], [2.934, 5.672, 11.665], [6.521, 3.138, 13.138], [1.39, 8.236, 9.085], [4.518, 5.813, 11.544], [5.326, 6.929, 8.194], [5.747, 4.28, 6.411], [2.438, 9.001, 13.971], [3.699, 2.698, 7.409], [1.37, 9.626, 9.931], [3.9, 0.793, 14.024], [3.79, 0.089, 5.577], [10.146, 1.695, 13.522], [8.681, 3.822, 6.244], [6.807, 9.943, 8.562], [10.326, 10.158, 9.886], [4.608, 9.238, 15.465], [4.597, 8.189, 6.023], [6.177, 4.528, 7.962], [0.676, 4.201, 8.588], [3.404, 1.465, 9.737], [8.748, 3.639, 7.864], [8.982, 10.395, 5.356], [2.288, 6.983, 12.372], [6.895, 6.102, 10.135], [1.889, 9.407, 6.924], [8.011, 6.479, 7.848], [9.879, 2.176, 9.739], [7.823, 0.66, 9.094], [2.151, 4.182, 9.224], [4.516, 2.015, 8.628], [2.47, 2.804, 10.094], [9.978, 0.842, 7.572], [9.97, 1.032, 5.956], [5.452, 10.163, 7.672], [8.366, 7.775, 5.533], [2.462, 4.463, 12.615], [2.732, 6.909, 7.23], [1.876, 9.361, 11.443], [0.962, 0.732, 5.349], [4.427, 8.63, 12.204], [2.413, 0.241, 9.331], [2.838, 8.515, 12.455], [9.45, 2.54, 5.597], [2.49, 1.681, 7.086], [4.999, 3.678, 13.389], [7.912, 9.303, 5.874], [3.337, 10.102, 14.935], [6.32, 9.307, 9.944], [9.066, 6.73, 6.588], [9.03, 4.128, 12.074], [4.341, 6.862, 6.884], [4.889, 5.607, 5.979], [8.42, 9.701, 13.736], [9.337, 5.275, 5.906], [9.734, 3.669, 9.16], [7.454, 9.002, 12.624], [0.046, 7.358, 6.918], [2.333, 5.45, 10.174], [9.279, 4.485, 10.489], [7.828, 9.237, 7.508], [9.543, 9.462, 24.165], [9.582, 0.566, 20.126], [6.924, 6.498, 21.227], [0.156, 0.712, 23.885], [6.875, 7.711, 25.256], [5.724, 2.461, 25.695], [4.284, 2.46, 24.176], [2.915, 9.453, 25.638], [4.027, 9.301, 22.054], [0.471, 5.962, 25.701], [9.709, 9.39, 22.114], [5.724, 5.965, 25.695], [4.919, 4.107, 17.695], [9.592, 2.4, 22.0], [6.876, 4.212, 25.261], [2.914, 5.956, 25.649], [7.145, 2.405, 21.196], [0.157, 4.21, 23.888], [9.541, 2.462, 24.168], [8.609, 7.702, 21.563], [2.878, 0.71, 23.69], [5.404, 4.21, 23.879], [2.915, 2.452, 25.654], [1.2, 2.098, 13.455], [9.542, 5.962, 24.164], [0.782, 5.675, 18.356], [0.472, 2.459, 25.705], [10.432, 8.451, 17.471], [4.646, 0.954, 19.444], [7.344, 9.034, 17.511], [1.736, 3.718, 20.686], [2.731, 0.33, 18.902], [0.687, 1.57, 16.804], [0.866, 6.612, 15.289], [8.072, 0.643, 21.416], [5.405, 7.708, 23.87], [4.287, 5.958, 24.175], [2.881, 7.698, 23.689], [8.163, 2.465, 25.633], [0.426, 2.173, 20.513], [8.698, 4.641, 19.746], [4.252, 6.196, 22.011], [1.624, 7.707, 25.274], [1.622, 4.207, 25.281], [8.132, 4.212, 23.676], [0.744, 3.695, 16.376], [0.719, 7.506, 19.078], [8.131, 0.716, 23.676], [6.872, 0.712, 25.258], [10.464, 2.749, 18.613], [7.669, 1.637, 15.971], [8.163, 9.462, 25.626], [2.552, 5.45, 21.138], [9.194, 0.68, 16.981], [5.661, 9.937, 18.354], [2.879, 4.199, 23.697], [0.473, 9.459, 25.702], [4.288, 9.458, 24.167], [9.251, 5.878, 22.096], [1.624, 0.708, 25.276], [6.015, 4.37, 20.189], [0.16, 7.712, 23.88], [7.723, 4.442, 21.426], [5.724, 9.462, 25.688], [8.164, 5.965, 25.628], [7.271, 0.228, 19.512], [8.134, 7.709, 23.673], [9.383, 8.039, 19.729], [5.369, 8.145, 19.58], [5.402, 0.712, 23.874], [5.445, 7.966, 21.532], [9.09, 9.879, 18.463], [0.49, 8.688, 15.378], [1.783, 9.299, 21.832], [9.486, 4.448, 17.816], [4.101, 1.117, 11.12], [6.184, 2.448, 19.014], [6.268, 6.837, 12.007], [6.161, 1.062, 17.14], [5.316, 4.798, 15.498], [1.869, 0.796, 20.86], [7.79, 3.225, 17.381], [7.382, 0.053, 14.675], [7.066, 9.187, 21.705], [3.235, 4.796, 15.65], [9.745, 0.081, 13.291], [8.918, 8.514, 14.726], [3.256, 2.369, 12.756], [6.551, 8.292, 15.543], [7.011, 3.135, 14.721], [1.262, 6.929, 21.095], [6.064, 6.551, 14.115], [5.561, 5.941, 18.908], [5.831, 10.361, 11.781], [2.013, 8.937, 19.766], [1.121, 4.877, 14.407], [0.744, 0.243, 18.301], [9.685, 1.999, 15.052], [9.309, 2.564, 12.434], [2.571, 4.226, 17.757], [2.487, 2.049, 17.764], [3.775, 9.568, 17.882], [1.93, 0.067, 15.782], [6.092, 6.42, 16.841], [3.334, 5.73, 19.349]]}, "structure_after_r2SCAN": {"cell_angstrom": [10.5, 10.5, 31.0], "elements": "O O O O O Si Si O Si Si Si O Si Si O O O Si O Si Si O O Si Si Si O O O O O Si O O O O O O O O Si O O O Si O O O O O O O O Si O O O Si Si O Si Si Si O Si O Si O O O O O Hf O O O Hf O Hf O O O O O O O Hf O O O Hf Hf O O O O Hf O O O O O O Hf Hf O Hf O Hf O O Hf O O Hf Hf O O Hf O Hf O Hf O Hf O Hf O O Hf O Hf O O Hf O O O O O O O Hf Hf Gd Ce Ce O Gd Ce O Ce O O O O O O O Gd Gd O O O Ce Gd O Ce O O O Gd O O O O O", "tags": "101011000000111100101101001100010011001110100001010111001011010010110110211222221212112212212221212111111112222111222112211211122212121221211211111111111111111111111111111111111", "positions_angstrom": [[10.03, 5.006, 13.057], [6.463, 9.793, 5.295], [6.458, 1.892, 12.444], [7.145, 3.904, 5.676], [7.493, 4.389, 12.456], [9.433, 0.779, 9.08], [5.062, 9.721, 6.133], [4.737, 3.018, 6.219], [2.286, 0.317, 6.213], [1.471, 7.931, 7.482], [6.609, 5.971, 8.568], [3.157, 4.156, 7.949], [2.953, 5.69, 11.671], [6.588, 3.235, 13.26], [1.375, 8.235, 9.084], [4.545, 5.839, 11.594], [5.326, 6.929, 8.194], [5.747, 4.28, 6.411], [2.46, 9.011, 13.937], [3.699, 2.698, 7.409], [1.336, 9.629, 9.915], [3.992, 0.744, 13.888], [3.79, 0.089, 5.577], [10.289, 1.731, 13.503], [8.681, 3.822, 6.244], [6.807, 9.943, 8.562], [10.288, 10.147, 9.885], [4.662, 9.212, 15.355], [4.597, 8.189, 6.023], [6.177, 4.528, 7.962], [0.676, 4.201, 8.588], [3.378, 1.448, 9.704], [8.748, 3.639, 7.864], [8.982, 10.395, 5.356], [2.277, 7.002, 12.339], [6.883, 6.078, 10.149], [1.889, 9.407, 6.924], [8.011, 6.479, 7.848], [9.883, 2.173, 9.734], [7.806, 0.688, 9.07], [2.154, 4.18, 9.219], [4.516, 2.015, 8.628], [2.482, 2.806, 10.094], [9.978, 0.842, 7.572], [9.97, 1.032, 5.956], [5.452, 10.163, 7.672], [8.366, 7.775, 5.533], [2.539, 4.495, 12.666], [2.732, 6.909, 7.23], [1.872, 9.382, 11.422], [0.962, 0.732, 5.349], [4.428, 8.614, 12.158], [2.36, 0.251, 9.3], [2.836, 8.527, 12.411], [9.45, 2.54, 5.597], [2.49, 1.681, 7.086], [5.088, 3.827, 13.565], [7.912, 9.303, 5.874], [3.422, 10.096, 14.848], [6.358, 9.32, 9.972], [9.066, 6.73, 6.588], [9.097, 4.124, 12.091], [4.341, 6.862, 6.884], [4.889, 5.607, 5.979], [8.533, 9.794, 13.81], [9.337, 5.275, 5.906], [9.735, 3.668, 9.156], [7.492, 9.104, 12.765], [0.046, 7.358, 6.918], [2.36, 5.435, 10.187], [9.296, 4.477, 10.501], [7.828, 9.237, 7.508], [9.936, 9.796, 24.26], [10.002, 0.857, 20.218], [7.326, 6.785, 21.391], [0.549, 1.046, 23.981], [7.267, 8.046, 25.351], [6.116, 2.796, 25.79], [4.677, 2.794, 24.271], [3.308, 9.788, 25.733], [4.427, 9.585, 22.149], [0.864, 6.297, 25.796], [10.072, 9.722, 22.225], [6.117, 6.3, 25.79], [5.19, 4.302, 17.833], [10.022, 2.681, 22.117], [7.268, 4.547, 25.356], [3.307, 6.291, 25.744], [7.567, 2.69, 21.318], [0.549, 4.544, 23.984], [9.933, 2.796, 24.263], [8.986, 8.016, 21.695], [3.271, 1.045, 23.785], [5.796, 4.544, 23.974], [3.308, 2.787, 25.749], [1.341, 2.144, 13.386], [9.935, 6.296, 24.259], [1.123, 5.869, 18.46], [0.864, 2.794, 25.8], [10.763, 8.58, 17.581], [4.996, 1.154, 19.576], [7.712, 9.215, 17.646], [2.21, 3.906, 20.834], [3.163, 0.471, 18.925], [1.038, 1.601, 16.843], [0.732, 6.475, 15.415], [8.507, 0.936, 21.533], [5.798, 8.042, 23.965], [4.679, 6.292, 24.27], [3.274, 8.032, 23.785], [8.555, 2.8, 25.728], [0.854, 2.39, 20.654], [9.093, 4.834, 19.858], [4.62, 6.496, 22.114], [2.016, 8.042, 25.37], [2.014, 4.541, 25.376], [8.524, 4.546, 23.771], [1.009, 3.688, 16.435], [1.111, 7.695, 19.174], [8.524, 1.05, 23.771], [7.265, 1.047, 25.354], [11.027, 2.988, 18.771], [7.98, 1.802, 16.055], [8.555, 9.797, 25.721], [2.942, 5.669, 21.311], [9.538, 0.896, 17.097], [6.123, 10.142, 18.558], [3.272, 4.534, 23.792], [0.865, 9.794, 25.797], [4.681, 9.793, 24.262], [9.658, 6.203, 22.196], [2.017, 1.042, 25.372], [6.404, 4.667, 20.324], [0.552, 8.047, 23.976], [8.12, 4.745, 21.531], [6.116, 9.796, 25.784], [8.556, 6.3, 25.723], [7.707, 0.493, 19.644], [8.526, 8.044, 23.768], [9.852, 8.344, 19.9], [5.739, 8.366, 19.729], [5.794, 1.046, 23.969], [5.859, 8.23, 21.667], [9.498, 10.104, 18.594], [0.593, 8.616, 15.418], [2.23, 9.482, 21.87], [9.877, 4.592, 17.908], [4.106, 1.074, 11.06], [6.566, 2.692, 19.147], [6.294, 6.885, 12.014], [6.535, 1.24, 17.283], [5.451, 4.959, 15.578], [2.258, 0.944, 20.895], [8.169, 3.402, 17.446], [7.612, 0.217, 14.799], [7.45, 9.484, 21.8], [3.393, 4.928, 15.793], [9.872, 0.121, 13.314], [9.014, 8.584, 14.79], [3.445, 2.426, 12.69], [6.669, 8.434, 15.632], [7.145, 3.212, 14.815], [1.671, 7.169, 21.214], [6.212, 6.639, 14.161], [5.809, 6.18, 18.999], [5.842, 10.4, 11.841], [2.485, 9.083, 19.791], [1.204, 4.78, 14.46], [1.115, 0.346, 18.378], [9.887, 2.13, 15.028], [9.361, 2.548, 12.437], [2.821, 4.296, 17.937], [2.868, 2.084, 17.698], [4.294, 9.786, 17.9], [2.102, 0.114, 15.765], [6.212, 6.631, 16.92], [3.644, 5.937, 19.498]]}, "run_times": ["melt and quench of 2 cells with the learned potential PET-MAD, 64 runs (177 atoms): 2,506 to 5,642 s each on 4 vCPUs (AMD EPYC, Intel Xeon).", "r²SCAN relaxation in VASP, 128 runs (177 atoms): 2,319 to 20,330 s each on 16 vCPUs (AMD EPYC, Intel Xeon).", "HSE06 single point in VASP, 4 runs (177 atoms): 1,984 to 5,320 s each on 16 vCPUs (AMD EPYC)."]}